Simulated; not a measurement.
{"formula": "C3H8ON2", "space_group": "Fdd2", "property": "dielectric response", "method": {"name": "r²SCAN perturbation theory for the field, and r²SCAN+rVV10 finite displacements for the vibrations, at 0 K", "program": "dft", "known_error": "In our tests against measurements, in r²SCAN, electronic permittivities of main-group and closed-shell compounds were typically 4% too high (65 crystals), and static ones under 20 were 4% off (85, mostly measured at room temperature), but no tested crystal was molecular or hydrogen-bonded."}, "notes": ["Harmonic stretches of bonds to H lie several per cent above the real ones.", "Any group that turns in the real crystal, and would add to the static permittivity, is held here in one orientation.", "The indices and the reflectance, at normal incidence, hold well below the gap and above the vibrations, and the polarisability is by Clausius and Mossotti's relation. A single permittivity is a mean over directions, and the single index and the reflectance follow from the mean electronic permittivity. The principal indices are listed lowest first, and the birefringence is their spread.", "Tensors have x along a and y in the plane of a and b, and a Born tensor is that of the atom at its site's listed position, with a row for each direction of the field. An element's sites are numbered in the structure's order.", "The listed frequencies are harmonic, at Γ and transverse, with each degenerate set given once. Stability away from Γ wasn't calculated.", "The static permittivity is for a cell that keeps its shape, so it leaves out any part from a piezoelectric strain.", "The remaining notes are on the crystal's structure and ground state.", "In a crystal of molecules, the gap in r²SCAN+rVV10 was typically 35 to 45% narrower than by G₀W₀ in our tests."], "caution": "Some of these results are doubtful; see the notes after them.", "values": {"static_permittivity": 3.12, "electronic_permittivity": 2.35, "ionic_permittivity": 0.77, "refractive_index": 1.53, "principal_refractive_indices": [1.491, 1.553, 1.557], "birefringence": 0.066, "reflectance_below_the_gap": 0.044, "electronic_polarisability_Å3_per_formula_unit": 8.75, "static_permittivity_tensor": [[3.4, 0, 0], [0, 3.08, 0], [0, 0, 2.89]], "electronic_permittivity_tensor": [[2.41, 0, 0], [0, 2.22, 0], [0, 0, 2.43]], "born_charges_e": [{"site": "C1", "mean": 1.87, "tensor": [[2.1, -0.81, 0], [-0.91, 0.87, 0], [0, 0, 2.63]]}, {"site": "C2", "mean": 0.43, "tensor": [[0.54, 0.11, 0.2], [0.27, 0.49, 0.21], [0.1, 0.16, 0.26]]}, {"site": "H1", "mean": 0.02, "tensor": [[-0.03, -0.07, 0.13], [-0.07, 0.09, 0.04], [0.07, 0, -0.01]]}, {"site": "H2", "mean": 0.02, "tensor": [[0.08, -0.01, -0.15], [-0.03, 0.01, -0.01], [-0.05, 0.06, -0.05]]}, {"site": "H3", "mean": 0.46, "tensor": [[0.24, 0.17, -0.09], [0.1, 0.27, 0.07], [-0.14, 0.17, 0.87]]}, {"site": "H4", "mean": -0.05, "tensor": [[-0.03, -0.01, -0.05], [0.09, -0.15, -0.14], [0.05, -0.08, 0.03]]}, {"site": "O", "mean": -1.37, "tensor": [[-0.85, 0.06, 0], [0.18, -0.63, 0], [0, 0, -2.62]]}, {"site": "N", "mean": -1.12, "tensor": [[-1.42, 0.18, -0.37], [0.49, -0.83, 0.15], [-0.31, -0.01, -1.11]]}], "infrared_active_frequencies_cm-1": [75, 77, 79, 100, 105, 114, 116, 118, 141, 144, 146, 171, 208, 248, 351, 352, 515, 619, 667, 672, 716, 722, 790, 793, 949, 1056, 1059, 1150, 1155, 1159, 1162, 1163, 1196, 1209, 1292, 1295, 1437, 1440, 1446, 1463, 1465, 1472, 1498, 1510, 1512, 1569, 1614, 1626, 1639, 3000, 3000, 3001, 3072, 3074, 3078, 3113, 3113, 3114, 3414, 3414, 3429], "permittivity_that_each_adds": [0.0, 0.0, 0.0, 0.05, 0.0, 0.0, 0.02, 0.07, 0.07, 0.02, 0.0, 0.14, 0.0, 0.03, 0.04, 0.01, 0.01, 0.02, 0.02, 0.03, 0.02, 0.04, 0.0, 0.0, 0.0, 0.0, 0.0, 0.0, 0.0, 0.0, 0.0, 0.0, 0.0, 0.0, 0.01, 0.02, 0.0, 0.0, 0.0, 0.0, 0.0, 0.0, 0.0, 0.0, 0.0, 0.0, 0.01, 0.02, 0.05, 0.0, 0.0, 0.0, 0.0, 0.0, 0.0, 0.0, 0.0, 0.0, 0.0, 0.0, 0.02], "other_optical_frequencies_cm-1": [31, 71, 140, 180, 250, 520, 626, 950, 1148, 1196, 1211, 1445, 1463, 1501, 1570, 1634, 3003, 3076, 3113, 3429], "highest_polar_longitudinal_frequency_cm-1": 3469}, "structure": {"cell": {"a": 11.108, "b": 18.712, "c": 4.535}, "sites": [["C", "8a", 0, 0, 0], ["C", "16b", 0.0701, 0.1755, 0.2701], ["H", "16b", -0.0005, 0.1639, 0.4302], ["H", "16b", 0.0288, 0.2025, 0.0825], ["H", "16b", 0.0807, 0.4698, 0.8811], ["H", "16b", 0.1083, 0.1248, 0.1943], ["O", "8a", 0, 0, 0.7248], ["N", "16b", 0.0911, 0.4709, 0.6584]], "relaxed_in": "r²SCAN+rVV10", "starting_structure": "a measured one from the Crystallography Open Database"}, "ground_state": {"method": "r²SCAN+rVV10", "program": "dft", "energy_above_hull_meV_per_atom": 96, "magnetic_order": "none"}, "notes_on_the_results": {"notes": ["Of the 0.77 that the ions add to the mean permittivity, 0.14 comes from the vibration at 171 cm⁻¹ (kinetic energy 37% C, 36% N and 25% H), 0.07 from that at 118 cm⁻¹ (45% N, 32% C and 23% H) and 0.07 from that at 141 cm⁻¹ (39% H, 35% C and 22% O). The polar vibrations' mean frequency, weighted by what each adds and taken over inverse squares, is 186 cm⁻¹. That leaves out those under 100 cm⁻¹, which together add only 0.01.", "The lowest optical vibration's kinetic energy is 40% C, 32% N and 19% O, and the highest one's 93% H.", "The lowest vibration at Γ, at 31 cm⁻¹, is too near zero to tell whether the crystal would distort.", "The stiffness against its softest strain is too small, or too uncertain, to tell whether the structure is mechanically stable.", "The remaining notes are on the crystal's structure and ground state.", "Its volume ends 8% smaller than in the measured structure from which it began. The calculation leaves out thermal and zero-point expansion.", "Another structure of this formula, one from the Materials Project in space group P2_1/c, made of separate C₃H₈ON₂ molecules whose atoms are bonded differently, lies 8 meV per atom below the crystal."]}, "run_times": {"this_property": ["r²SCAN+rVV10 finite-difference Γ-point phonons with their ground state (28 atoms, 48 k-points): 8.6 min on 16 vCPUs (AMD EPYC).", "r²SCAN DFPT permittivity and Born charges with their ground state (28 atoms, 48 k-points): 30 s on 16 vCPUs (AMD EPYC).", "Together these used 2.4 vCPU-hours."]}}